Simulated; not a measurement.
{"formula": "TlPuTe2", "space_group": "R-3m", "property": "relaxed structure and formation energy", "method": {"name": "r²SCAN+rVV10", "program": "dft", "known_error": "On compounds of Pa to Cm in our tests, with or without rVV10, it missed over 50 measured formation enthalpies by 0.07 to 0.08 eV per atom and 147 volumes by 2.2% on average."}, "notes": ["A learned potential took the relaxation's first steps, and DFT finished it. No distortion of lower symmetry was looked for, except any that an order of spins or orbitals brings, so the crystal may be unstable against one.", "The values with spin–orbit coupling rest on a further run, with no atom moved and the spins started along c. All the others leave it out. With Pa to Cm we haven't tested the coupling's effect on the formation energy against measurement, and it can differ much between functionals and between programs.", "The hull is built from a list of measured and predicted phases of these elements, in the same method. Most of those were relaxed by a learned potential and then loosely by DFT, which in a few left the potential's cell as it was.", "In our tests the cohesive energies of Th to Cm missed by up to 1 eV per atom.", "Without spin–orbit coupling, which lowers free atoms of Tl, Pb, Bi and Po, the cohesive energy is too high.", "The density takes Pu's mass number as 244.", "Our list of phases has no other structure of this formula, so none was compared.", "A partly filled 5f shell has several states in r²SCAN, and a calculation can end in one that is up to 0.1 eV per atom above the lowest, with another gap and another ranking of the magnetic orders.", "The moments on plutonium are the spins alone, without the orbital moment, which opposes the spin and is usually as large or larger. The real moments on plutonium, and their order, may be quite different, or they may vanish. With five 5f electrons plutonium's real moment is about 1 μB at most, and with six it is zero, so a larger spin here doesn't mean a larger real moment.", "Plutonium has no stable isotope, so this crystal is radioactive.", "r²SCAN+rVV10 can choose the wrong magnetic order, or give one to a crystal that really has none."], "caution": "Some of these results are doubtful; see the notes after them.", "structure": {"cell": {"a": 4.534, "c": 23.976}, "sites": [["Tl", "3a", 0, 0, 0], ["Pu", "3b", 0, 0, 0.5], ["Te", "6c", 0, 0, 0.2395]], "relaxed_in": "r²SCAN+rVV10", "before_relaxation": {"source": "a calculated one, made by putting other elements into a structure from the Materials Project or the Crystallography Open Database and relaxing it with the learned potential PET-OMat", "space_group": "R-3m", "cell": {"a": 4.514, "c": 24.512}, "sites": [["Tl", "3a", 0, 0, 0], ["Pu", "3b", 0, 0, 0.5], ["Te", "6c", 0, 0, 0.2376]]}}, "values": {"formation_energy_eV_per_atom": -1.045, "energy_above_hull_meV_per_atom": 0, "cohesive_energy_eV_per_atom": 3.81, "band_gap_eV": 0.09, "gap_is_direct": false, "least_direct_gap_eV": 0.68, "density_g_per_cm3": 8.21, "volume_Å3_per_atom": 35.58, "magnetic_order": "ferromagnetic", "kind_of_order_is_decided_in_this_method": false, "net_moment_μB_per_formula_unit": 5.0, "formation_energy_with_spin_orbit_eV_per_atom": -0.987, "band_gap_with_spin_orbit_eV": 0.0, "dimensions_of_bonding": 3, "is_polar": false, "nearest_neighbours_Å": {"Pu–Te": 3.15, "Tl–Te": 3.45}, "neighbours": {"Tl": "6 Te at 3.45 Å [TlTe₆ octahedron, angles 82 to 98°]", "Pu": "6 Te at 3.15 Å [PuTe₆ octahedron]", "Te": "3 Pu at 3.15 Å and 3 Tl at 3.45 Å"}, "lowest_mixture_of_other_formulas": [{"formula": "Pu2Te3", "space_group": "Pnma", "share_of_atoms": 0.625, "formation_energy_eV_per_atom": -1.416, "structure_is_by_analogy": true}, {"formula": "Tl2Te", "space_group": "C2/c", "share_of_atoms": 0.375, "formation_energy_eV_per_atom": -0.342, "structure_is_from": "the Materials Project"}], "energy_above_that_mixture_meV_per_atom": -32}, "notes_on_the_results": {"notes": ["Opposed spins lay about as low or lower in the rougher runs, and that order may not have been relaxed in the structure by which parallel spins then gained, so the kind of order isn't decided.", "Through its 6 Te, Tl shares edges with 6 Tl and 6 Pu, and corners with 6 Pu. Through its 6 Te, Pu shares edges with 6 Tl and 6 Pu, and corners with 6 Tl.", "The formation energy is relative to hcp Tl, distorted δ-Pu (not its usual form, antiferromagnetic in r²SCAN+rVV10, unlike the real metal) and trigonal Te.", "The relaxed crystal is itself among the listed phases, one from Alexandria.", "The gap depends on the magnetic order: on the k-points of the final runs in r²SCAN+rVV10, an order with opposed spins at +2.4 meV per Pu has a gap about 0.4 eV wider than the given order's.", "A distortion to a lower symmetry strains the crystal by up to 1.1%, which is averaged out in the structure that is given.", "The band gap is indirect, from the zone-boundary point k = (0, 0, 1.5) to a point near k = (0.25, 0.25, 0). Both edges of the gap belong to the majority spin. The least direct gap within one spin lies at the zone-boundary point k = (0.5, 0, 0.5). Here k is in the reciprocal axes of the conventional cell.", "With spin–orbit coupling any gap is at most 0.03 eV.", "In r²SCAN+rVV10, a gap as narrow as this crystal's is often half the real one, or less."]}, "run_times": {"relaxation_and_ground_state": ["r²SCAN+rVV10 single point, 7 runs (4 atoms, spin-polarised): from 23 s (64 k-points) to 3.4 min (196 k-points, light settings) on 4 vCPUs (Intel Xeon), summing to 8.0 min.", "r²SCAN+rVV10 single point, 13 runs (spin-polarised): from 14 s (4 atoms, 360 k-points, light settings) to 76 s (8 atoms, 200 k-points, light settings) on 16 vCPUs, summing to 9.8 min.", "r²SCAN+rVV10 relaxation, 7 runs (spin-polarised): from 57 s (4 atoms, 1,728 k-points, 2 steps) to 3.7 min (4 atoms, 1,575 k-points, 3 steps) on 16 vCPUs (Intel Xeon), summing to 13 min.", "r²SCAN+rVV10 single point with band energies, 3 runs (4 atoms, 1,575 k-points, spin-polarised): from 46 s (bands at 10 k-points) to 99 s (bands at 236 k-points) on 16 vCPUs, summing to 3.2 min.", "r²SCAN+rVV10 single point with band energies (4 atoms, 96 k-points, bands at 20 k-points, spin-polarised): 74 s on 4 vCPUs (Intel Xeon).", "r²SCAN+rVV10+SOC single point with band energies (4 atoms, 96 k-points, bands at 20 k-points): 44 s on 16 vCPUs (AMD EPYC).", "Together these used 7.7 vCPU-hours."]}}